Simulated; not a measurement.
{"series": "The Zr vacancy on Zr3Al (L12)", "what_changes": "the face", "about": "These values are gathered from the members' own records, and the series may have further members that aren't given here. A pair of members is compared in the methods that have both. The methods disagree on it if two put it in opposite orders, each by more than any stated margin, and it's otherwise too close to tell if one is within that margin. Signs are counted likewise. A percentage is null where the mean size is within the margin. Agreement between methods doesn't show that they're right.", "quantities": [{"quantity": "its migration barrier in the easiest direction, in eV", "methods_and_checks": ["Plane-wave DFT, on the structures of each member's meta-GGA, which began from a learned potential's search. PBEsol and RPBE are single points. A migration barrier is the highest saddle of the lowest route found on which the defect advances without end, over the lowest form that has the same atoms, which needn't lie on that route. The faces are bare and relaxed, and are ideal cuts unless a note says otherwise. A plane's energy here is the mean of an ideal cut's two sides, so a single face of another plane can be lower. This method missed its lab check. The main method differed from 11 measured barriers of a metal's own adatom, on faces of Al, Cu, Ir, Rh and W, by 22% on average (9 too high), and gave no value for 1 more. Our limit for passing is 20%. Vacancies, formation energies and compounds' faces are unchecked."], "members": [{"member": "(100)", "note": "Its cell has 80 sites. Its face's top atoms have shifted, to a form that DFT puts under the ideal cut. The search found other magnetic states, lower by up to 0.23 eV in r²SCAN. Their energies are used, but their structures weren't relaxed again. r²SCAN tends to overstate metals' magnetism.", "r²SCAN": 2.05, "PBEsol": 1.83, "RPBE": 1.85}, {"member": "(110)"}, {"member": "(111)"}]}, {"quantity": "its activation energy in the easiest direction, with its effective formation from the bulk at the exact composition, in eV", "methods_and_checks": ["Plane-wave DFT, on the structures of each member's meta-GGA, which began from a learned potential's search. PBEsol and RPBE are single points. A migration barrier is the highest saddle of the lowest route found on which the defect advances without end, over the lowest form that has the same atoms, which needn't lie on that route. The faces are bare and relaxed, and are ideal cuts unless a note says otherwise. A plane's energy here is the mean of an ideal cut's two sides, so a single face of another plane can be lower. This method missed its lab check. The main method differed from 11 measured barriers of a metal's own adatom, on faces of Al, Cu, Ir, Rh and W, by 22% on average (9 too high), and gave no value for 1 more. Our limit for passing is 20%. Vacancies, formation energies and compounds' faces are unchecked."], "members": [{"member": "(100)", "note": "Its cell has 80 sites. Its face's top atoms have shifted, to a form that DFT puts under the ideal cut. The search found other magnetic states, lower by up to 0.23 eV in r²SCAN. Their energies are used, but their structures weren't relaxed again. r²SCAN tends to overstate metals' magnetism.", "r²SCAN": 3.52, "PBEsol": 3.29, "RPBE": 3.22}, {"member": "(110)"}, {"member": "(111)"}]}]}